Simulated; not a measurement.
{"formula": "Ni2Au2In", "space_group": "Imma", "property": "plasma frequency and Fermi velocity", "method": {"name": "r²SCAN", "program": "The DFT code and BoltzTraP2 26.3.1", "known_error": "In our tests on 28 metals, its plasma frequencies missed the measured ones by 13% in the median and were mostly too high, most of all in the magnets Fe and FeSn, at 1.7 and 2.6 times the measured."}, "notes": ["BoltzTraP2 interpolated the bands from 598 irreducible k-points. The sums over the Fermi surface are at 300 K, without spin–orbit coupling. The plasma frequency is Drude's, unscreened. All electrons are taken to have one mean free path λ, which isn't calculated. Correlations that make electrons heavier are left out."], "structure": {"cell": {"a": 4.402, "b": 5.656, "c": 12.606}, "sites": [["Ni", "8h", 0, 0.0081, 0.181], ["Au", "4e", 0, 0.25, 0.6469], ["Au", "4e", 0, 0.25, 0.9967], ["In", "4e", 0, 0.25, 0.3642]], "relaxed_in": "r²SCAN", "starting_structure": "a calculated one from the Alexandria database"}, "values": {"plasma_frequency_eV": 4.82, "rms_fermi_velocity_1e5_m_per_s": 5.43, "resistivity_times_mean_free_path_1e-16_ohm_m2": 12.0, "lowest_plasma_frequency_eV": 4.37, "highest_plasma_frequency_eV": 5.26, "resistivity_times_mean_free_path_along_best_axis_1e-16_ohm_m2": 10.3, "resistivity_times_mean_free_path_along_worst_axis_1e-16_ohm_m2": 14.3}, "ground_state": {"method": "r²SCAN", "program": "dft", "energy_above_hull_meV_per_atom": 61, "magnetic_order": "none"}, "notes_on_the_results": {"notes": ["The plasma frequency is 5.26 eV along a, 4.81 along c and 4.37 along b, with a root mean square of 4.82. On their own k-mesh, these sums have 0.47 states per eV and atom at the Fermi level.", "The resistivity times λ is 10.3 × 10⁻¹⁶ Ω m² along a, 11.9 along c and 14.3 along b, with a harmonic mean of 12.0."]}, "run_times": {"this_property": ["r²SCAN single point with band energies, 5 runs (10 atoms, 320 k-points): from 10 s (bands at 93 k-points) to 27 s (bands at 320 k-points) on 16 vCPUs (AMD EPYC), summing to 98 s.", "BoltzTraP2, band interpolation and Boltzmann transport, 3 runs (10 atoms, 9 bands): from 9 s (221 irreducible k-points) to 10 s (93 irreducible k-points) on 4 vCPUs (AMD EPYC), summing to 28 s.", "Together these used 28 vCPU-minutes."]}}